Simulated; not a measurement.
{"formula": "BaAgAuSe2", "space_group": "Cmme", "property": "Seebeck coefficient against doping and temperature", "of": {"carriers": "holes"}, "method": {"name": "Boltzmann equation at a constant relaxation time, on HSE06's bands with spin–orbit coupling, as our own script fitted them to its levels and r²SCAN's", "program": "The DFT code and BoltzTraP2 26.3.1", "known_error": "In our tests on 16 doped crystals with gaps under 1 eV in r²SCAN, it missed 66 measured coefficients by 20 μV/K in the median, and nine in ten by under 70."}, "notes": ["Each mass is that of one parabolic band with as many holes and the same conductivity or Seebeck coefficient.", "The values without an axis are for grains of all orientations side by side.", "While one sign of carrier conducts, the coefficient depends on how the relaxation time changes with energy, and not on its length. The second set of values has scattering in proportion to the density of states, which in doped crystals missed measurements by more, nearly always falling short, and sometimes had the wrong sign.", "The highest power factor is sought among the dopings of 10¹⁷ to 10²¹ per cm³ that give the coefficient the carriers' own sign, and leave the Fermi level within 0.5 eV of the gap.", "Doping only moves the Fermi level in the static crystal's bands, which is crude at 10²¹ per cm³. Phonon drag and polarons are left out, and whether the crystal can be so doped or so heated isn't calculated.", "The remaining notes are on the crystal's structure and ground state.", "r²SCAN+rVV10 puts Cu's and Ag's filled d levels too high, so such a compound's gap is typically 0.6 to 1.1 eV too narrow, and can close."], "caution": "Some of these results are doubtful; see the notes after them.", "values": {"net_doping_per_cm3": [1e+18, 1e+19, 1e+20, 1e+21], "seebeck_coefficient_microvolt_per_K": {"300 K": [381, 192, 58, null], "600 K": [471, 277, 110, null], "900 K": [527, 332, 153, null]}, "seebeck_coefficient_with_scattering_by_density_of_states_microvolt_per_K": {"300 K": [336, 151, 31, null], "600 K": [420, 226, 66, null], "900 K": [469, 274, 97, null]}, "seebeck_coefficient_by_axis_microvolt_per_K": {"a": {"300 K": [383, 194, 60, null], "600 K": [474, 280, 113, null], "900 K": [532, 336, 158, null]}, "b": {"300 K": [377, 188, 54, null], "600 K": [465, 270, 103, null], "900 K": [516, 321, 142, null]}, "c": {"300 K": [388, 198, 64, null], "600 K": [481, 286, 118, null], "900 K": [535, 341, 161, null]}}, "conductivity_over_relaxation_time_1e18_per_ohm_m_s": {"300 K": [0.084, 0.83, 7.2, null], "600 K": [0.078, 0.77, 6.9, null], "900 K": [0.072, 0.71, 6.5, null]}, "conductivity_over_relaxation_time_by_axis_1e18_per_ohm_m_s": {"a": {"300 K": [0.14, 1.3, 12, null], "600 K": [0.13, 1.3, 12, null], "900 K": [0.12, 1.2, 11, null]}, "b": {"300 K": [0.095, 0.93, 7.6, null], "600 K": [0.085, 0.83, 7.1, null], "900 K": [0.075, 0.74, 6.5, null]}, "c": {"300 K": [0.021, 0.21, 2.0, null], "600 K": [0.02, 0.2, 2.0, null], "900 K": [0.02, 0.2, 1.9, null]}}, "undoped_seebeck_coefficient_microvolt_per_K": {"600 K": -35, "900 K": -43}, "undoped_seebeck_coefficient_with_scattering_by_density_of_states_microvolt_per_K": {"600 K": 664, "900 K": 474}, "undoped_seebeck_coefficient_by_axis_microvolt_per_K": {"a": {"600 K": 680, "900 K": 474}, "b": {"600 K": -360, "900 K": -291}, "c": {"600 K": -626, "900 K": -463}}, "undoped_conductivity_over_relaxation_time_1e18_per_ohm_m_s": {"600 K": 3.2e-05, "900 K": 0.0034}, "undoped_conductivity_over_relaxation_time_by_axis_1e18_per_ohm_m_s": {"a": {"600 K": 3.4e-05, "900 K": 0.0036}, "b": {"600 K": 4.6e-05, "900 K": 0.0048}, "c": {"600 K": 1.5e-05, "900 K": 0.0017}}, "undoped_carriers_of_each_sign_per_cm3": {"600 K": 210000000000000.0, "900 K": 2.4e+16}, "fermi_level_below_the_valence_band_top_eV": {"300 K": [-0.05, 0.02, 0.17, null], "600 K": [-0.16, -0.03, 0.16, null], "900 K": [-0.29, -0.1, 0.13, null]}, "conductivity_mass_in_electron_masses": {"300 K": [0.34, 0.34, 0.39, null], "600 K": [0.36, 0.37, 0.41, null], "900 K": [0.39, 0.4, 0.43, null]}, "seebeck_mass_in_electron_masses": {"300 K": [0.42, 0.42, 0.43, null], "600 K": [0.42, 0.42, 0.44, null], "900 K": [0.43, 0.44, 0.45, null]}, "highest_power_factor_over_relaxation_time_1e10_W_per_m_K2_s": {"300 K": 3.3, "600 K": 8.7, "900 K": 15}, "doping_at_that_power_factor_per_cm3": {"300 K": 2e+19, "600 K": 6e+19, "900 K": 1e+20}, "seebeck_coefficient_at_that_power_factor_microvolt_per_K": {"300 K": 137, "600 K": 138, "900 K": 136}, "gap_of_these_bands_eV": 1.26}, "structure": {"cell": {"a": 6.044, "b": 14.517, "c": 5.725}, "sites": [["Ag", "4a", 0.25, 0, 0], ["Ba", "4g", 0, 0.25, 0.2568], ["Au", "4d", 0, 0, 0.5], ["Se", "8m", 0, 0.134, 0.7598]], "relaxed_in": "r²SCAN+rVV10", "starting_structure": "a calculated one from the Alexandria database"}, "ground_state": {"method": "r²SCAN+rVV10", "program": "dft", "energy_above_hull_meV_per_atom": 20, "magnetic_order": "none"}, "notes_on_the_results": {"notes": ["The bands are r²SCAN's, corrected by a fit to HSE06's own levels at 38 k-points. Near the edges the fit misses a point that is left out of it by about 2 meV, on average.", "The bands have a gap of 1.26 eV, against a gap of 0.88 eV in r²SCAN with spin–orbit coupling.", "Within 0.3 eV of their top, the valence bands have maxima at the zone-boundary point k = (0, 0, 0.5) (one valley). Here k is in the reciprocal axes of the conventional cell. Valleys with a barrier of under 15 meV between them count as one. Where two bands cross, the interpolation can make the crossing look like a valley.", "The sums count the calculated bands' states within 1.2 eV of the band edges, with BoltzTraP2's limit on the Fermi function's argument (fd._FD_XMAX) set to 60. For the second set, our script finds the mean squared velocity at each energy in bins of 0.005 meV, on up to eight randomly shifted k-meshes.", "BoltzTraP2 interpolated the bands from 432 k-points that symmetry leaves distinct, and misses further points near the edges by about 1 meV. As a check, the sums were repeated with those further points in the interpolation, with other random shifts. That changes the given tables of Seebeck coefficients and conductivities by 1% or less, with a coefficient's size taken as at least 86 μV/K and at most 500.", "The undoped values hang on the gap, and the coefficient above all on the assumption that electrons and holes have the same relaxation time. At 600 and 900 K the two sets disagree even in its sign, so the bands alone don't settle it. At 600 and 900 K they hold only for a perfect crystal, since a real one's defects can outnumber so few carriers. At 300 K so few carriers cross the gap that they aren't given.", "A null Seebeck coefficient at one doping is where the Fermi level would lie over 0.5 eV beyond the gap, which wasn't calculated."]}, "run_times": {"this_property": ["r²SCAN single point, 2 runs (10 atoms): 10 s (36 k-points) and 19 s (160 k-points) on 4 vCPUs (AMD EPYC).", "r²SCAN single point with band energies (10 atoms, 90 k-points, bands at 106 k-points): 21 s on 16 vCPUs (AMD EPYC).", "r²SCAN single point with band energies, 2 runs (10 atoms, 90 k-points): 17 s (bands at 17 k-points) and 21 s (bands at 30 k-points) on 4 vCPUs (AMD EPYC).", "r²SCAN+SOC single point with band energies, 11 runs (10 atoms, 80 k-points): from 17 s (bands at 4 k-points) to 96 s (bands at 73 k-points) on 16 vCPUs (Intel Xeon), summing to 8.3 min.", "Gaussian-process model of a hybrid's correction to the bands, 3 runs: 1 s each on 4 vCPUs (AMD EPYC), summing to 3 s.", "HSE06+SOC single point with band energies, 4 runs (10 atoms, 3×3×3 k-mesh, light settings): from 1.8 min (bands at 9 k-points) to 2.4 min (bands at 6 k-points) on 32 vCPUs (Intel Xeon), summing to 8.3 min.", "BoltzTraP2, band interpolation and Boltzmann transport, 2 runs (10 atoms, 5 bands): 22 s (432 irreducible k-points) and 24 s (468 irreducible k-points) on 4 vCPUs (AMD EPYC).", "BoltzTraP2, band interpolation and search for valleys (10 atoms, 5 bands, 432 irreducible k-points): 11 s on 4 vCPUs (AMD EPYC).", "Together these used 6.9 vCPU-hours."]}}